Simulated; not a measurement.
{"formula": "Hf3Pd2Si3", "space_group": "Cmcm", "property": "orbital make-up of the electronic states", "method": {"name": "r²SCAN, with Löwdin's projections of the states", "program": "our DFT code", "known_error": "In our tests on 61 crystals, our DFT code and VASP agreed within 0.05 eV on a centre and 1 point on a share nine times in ten, but another choice of orbitals often changes a share by 10 to 60% of itself, and typically moves a centre by 0.1 eV, or by 0.3 for an early metal's d and 0.7 for a metal's p."}, "notes": ["Our DFT code projects the states on free atoms' orbitals, made orthogonal by Löwdin's method, and our own script averages over energy, so counts and shares are approximate.", "A shell's centre is the mean energy of the middle 80% of its filled states, over all its element's atoms, and its marks are the means around their 10% and 90% points. Its count includes its share of the bonds, so a formally empty shell has one too.", "Energies are from the Fermi level, and states are counted down to −12 eV, or −17 for Hf 5d and Si 3p. A shell may have gaps between its marks, so its centre is a mean and needn't be a level. Weight in a distant band can pull a mark far out, and the centre too.", "Densities of states are of both spins, and are converged to about 5%, except beside narrow peaks and in dips. Those at the Fermi level are averaged over about 0.1 eV, so beside a steep edge they take in its tail.", "The rest of the states lies in shells that aren't named, such as most elements' outer s, or in no orbital, as between the atoms. Most metals' empty p shells aren't projected on, so their neighbours' counts and shares take in part of that weight.", "These states are calculated without spin–orbit coupling, which would split Hf 5d."], "values": {"filled_shells": {"Hf 5d": {"electrons_per_atom": 3.1, "centre_eV": -2.52, "lower_mark_eV": -7.0, "upper_mark_eV": -0.5}, "Pd 4d": {"electrons_per_atom": 9.2, "centre_eV": -4.45, "lower_mark_eV": -6.2, "upper_mark_eV": -2.3}, "Si 3p": {"electrons_per_atom": 3.0, "centre_eV": -3.87, "lower_mark_eV": -6.9, "upper_mark_eV": -1.2}}, "states_at_the_fermi_level_per_eV_per_atom": 0.34, "mean_states_per_eV_per_atom_in_ranges_from_the_fermi_level": {"−1.5 to 0 eV": 0.5, "−0.3 to 0 eV": 0.34, "0 to 0.3 eV": 0.36, "0 to 1.5 eV": 0.37}, "shares_at_the_fermi_level_percent": {"Hf 5d": 65, "Si 3p": 15, "Pd 4d": 12, "the rest": 8}, "states_at_the_fermi_level_per_eV_per_atom_of_its_element": {"Hf 5d": 0.59, "Pd 4d": 0.16, "Si 3p": 0.14}}, "structure": {"cell": {"a": 3.892, "b": 10.368, "c": 13.006}, "sites": [["Hf", "4c", 0, 0.1356, 0.25], ["Hf", "8f", 0, 0.4347, 0.1218], ["Pd", "8f", 0, 0.2764, 0.5849], ["Si", "4c", 0, 0.8447, 0.25], ["Si", "8f", 0, 0.0989, 0.042]], "relaxed_in": "r²SCAN", "starting_structure": "a calculated one from the Open Quantum Materials Database"}, "ground_state": {"method": "r²SCAN", "program": "our DFT code", "energy_above_hull_meV_per_atom": 35, "magnetic_order": "none"}, "notes_on_the_results": {"notes": ["Within 1.5 eV of the Fermi level the density of states, per eV and atom and averaged over about 0.1 eV, is highest (0.95) at −0.85 eV. It stays above half of that from −1.03 to −0.63 eV. Within 1.5 eV of the Fermi level it is lowest (0.31) at +0.60 eV."]}, "run_times": {"this_property": ["Our DFT code, r²SCAN single point with density of states (16 atoms, 300 k-points, 1,620-point k-mesh for the density of states): 93 s on 16 vCPUs (Intel Xeon)."]}}